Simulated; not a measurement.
{"material": "amorphous SiO₂/largely crystalline HfO₂ with an oxide layer of 75% Al and 25% Sr", "family": "dipole layers between amorphous silica and largely crystalline hafnia", "design": {"dopant": "Al", "codopant": "Sr", "share": 25}, "added_cations_1e14_per_cm2": {"Al": 5.44, "Sr": 1.81}, "method": "Learned potentials made this structure. NEP89 quenched the two films, and PET-MAD relaxed them, and then, with every mass set to 25 u, melted the middle of the stack at 5000 K, held it at 3200 K for 4.5 ps, cooled it to 1400 K in 9 ps and then to 100 K, and relaxed it. r²SCAN at 500 eV (PAW, Γ point, dipole correction) then relaxed it for up to 12 steps, towards 0.12 eV/Å. Atoms tagged 0 stayed where the potentials put them, and those tagged 2 moved as one body. The undoped stacks' and crystalline oxides' values were calculated beforehand in the DFT code, with the same PAW files. A threshold shift is the vacuum step of a blank, which is the same stack with a layer of HfO₂, less this stack's.", "check_against_measurements": "This method missed its check: for six elements, differences between mean shifts were 0.32 V off, where 0.25 was allowed and predicting no change gives 0.44. That supports a large change's direction, and not its size. The other quantities are unchecked. Measured with Al alone, in other stacks: +40 mV for each 10¹⁴/cm² (Suarez-Segovia et al., IEEE Electron Device Letters), and +0.12 V for 0.56 nm of its oxide (Zheng et al., IEEE Transactions on Electron Devices, 2022). Measured with Sr alone, in other stacks: the most negative of five caps of unknown dose (Kirsch et al., Applied Physics Letters, 2008), whose shifts were 0.25 to 0.6 V in size (Sivasubramani et al., VLSI Symposium 2007).", "limits": "There is no silicon channel, gate metal or fixed charge, and the layer was put at the interface by hand. The potentials have no explicit long-range electrostatics. PET-MAD's energies favour large dipoles more than r²SCAN's do, so it probably exaggerates differences between layers. The slab's free faces can set its gap. The melt's height is fixed by an assumed volume for each oxide, which the added thickness mostly repeats.", "note": "This is one small glass. Its step scatters from glass to glass by 0.6 to 1.2 V, depending on the layer, so only the mean of many is a prediction. A state's shares are as the DFT code divides it among the atoms, and another division would give other shares.", "zero_of_the_shifts": "The blank only adds HfO₂ to HfO₂, which should shift nothing, yet its vacuum step lies 0.26 ± 0.05 V from that of the stack with no layer, for an unknown cause. So the zero of these shifts is unsure by about that much, and those from the blank were mostly more negative than the measured ones. This layer's mean shift is negative from the blank and positive from the stack with no layer, so the calculation doesn't show which way it moves a threshold.", "threshold_shift_of_all_cells_V": {"mean": -0.218, "standard_error": 0.081, "cells": 128, "mean_from_the_stack_with_no_layer": 0.046}, "r2SCAN": {"vacuum_step_hafnia_less_silica_eV": -1.136, "slab_gap_eV": 4.527, "highest_filled_state_shares": {"Si": 0.0, "O": 0.96, "Hf": 0.03, "Sr": 0.0, "Al": 0.02}, "lowest_empty_state_shares": {"Si": 0.02, "O": 0.45, "Hf": 0.49, "Sr": 0.02, "Al": 0.02}, "threshold_shift_V": -1.169, "largest_force_left_eV_per_angstrom": 0.071, "dopants": {"Al": {"effective_coordination_number": 4.19, "oxygen_bond_angstrom": 1.789, "share_of_its_oxygens_on_Si": 0.43, "share_of_its_oxygens_on_Hf": 0.61}, "Sr": {"effective_coordination_number": 5.36, "oxygen_bond_angstrom": 2.643, "share_of_its_oxygens_on_Si": 0.77, "share_of_its_oxygens_on_Hf": 0.62}}, "Si_O_Si_bridges": 41, "oxygens_on_one_Si": 14, "O_O_bonds": 0}, "structure_from_the_learned_potentials": {"cell_angstrom": [10.5, 10.5, 29.0], "elements": "Si O Si Si Si O O Si O O Si O O O O O Si O Si O O O O Si O Si Si O O O O Si O O O Si Si Si O O O Si Si Si Si O Si O O O O O O Si O O Si O O O O O O O O O Si O O Si O O Hf Hf O O O O Hf O Hf O O O O O O O Hf O O O O Hf Hf O O O Hf Hf O O Hf Hf O O O Hf O O O O O O O Hf Hf O Hf O O O O O O O O Hf O Hf O Hf Hf O O Hf O Hf O Hf O Hf Hf O Sr Al O O O O O Al O Al O O Al O O O Al Sr Al", "tags": "0001010000011000011101010110001101000011101101101010110000110100111010112122212111221112112122221221222122112211222122111122111212112112212211111111111111111111111", "positions_angstrom": [[4.517, 4.554, 6.36], [3.075, 4.313, 7.053], [4.161, 9.939, 6.377], [7.559, 7.438, 12.445], [8.043, 7.101, 6.443], [4.065, 0.68, 10.441], [4.951, 3.144, 5.703], [3.866, 0.668, 8.858], [1.1, 3.578, 8.72], [8.564, 9.489, 8.808], [5.426, 1.963, 6.72], [9.178, 0.051, 11.27], [8.24, 2.343, 12.444], [9.339, 2.092, 8.448], [1.422, 2.11, 6.613], [8.844, 5.83, 5.846], [1.598, 0.598, 7.193], [6.535, 8.455, 13.233], [3.308, 0.01, 11.7], [8.02, 8.177, 11.054], [9.036, 8.365, 6.504], [1.604, 5.549, 13.499], [6.899, 2.22, 7.286], [9.493, 7.396, 16.155], [2.257, 0.732, 8.672], [5.253, 6.253, 11.27], [9.081, 9.172, 10.346], [7.51, 6.721, 7.94], [4.508, 1.939, 8.074], [8.569, 0.456, 6.551], [1.788, 6.515, 11.084], [1.255, 8.05, 11.386], [5.689, 4.797, 7.467], [4.032, 5.427, 11.941], [2.621, 10.382, 6.158], [6.006, 6.187, 8.239], [9.541, 4.578, 6.562], [8.461, 1.982, 7.067], [4.88, 7.833, 11.329], [5.616, 5.888, 9.758], [0.049, 2.13, 12.465], [9.264, 9.726, 7.341], [2.398, 5.315, 12.061], [3.926, 7.471, 15.299], [1.624, 3.633, 7.167], [9.339, 0.299, 13.974], [9.24, 1.008, 12.565], [5.227, 0.574, 5.905], [6.646, 6.1, 12.117], [0.638, 4.596, 6.302], [3.632, 5.489, 19.6], [5.017, 7.252, 7.518], [0.061, 8.478, 10.347], [4.989, 8.577, 12.772], [9.304, 4.631, 8.195], [4.519, 5.859, 5.369], [5.155, 7.275, 5.892], [0.322, 10.137, 7.386], [8.78, 7.037, 13.347], [2.403, 9.206, 11.302], [6.736, 7.377, 5.508], [10.047, 8.904, 15.829], [4.384, 8.617, 5.47], [4.37, 9.854, 8.016], [9.627, 4.626, 13.146], [9.643, 3.761, 10.602], [9.472, 3.413, 12.144], [8.979, 3.137, 6.045], [4.56, 10.107, 12.643], [10.008, 3.449, 9.08], [2.38, 0.919, 12.644], [1.766, 5.014, 17.899], [3.706, 2.943, 22.111], [1.898, 6.52, 19.448], [8.949, 1.532, 21.626], [3.708, 1.571, 23.585], [1.958, 4.061, 21.809], [5.432, 7.85, 17.866], [0.207, 2.947, 22.106], [7.079, 2.781, 20.057], [5.51, 1.202, 19.507], [8.444, 5.046, 18.512], [5.454, 1.533, 21.625], [3.703, 6.831, 23.556], [5.234, 0.128, 17.733], [0.161, 8.025, 19.967], [7.232, 7.527, 19.926], [1.961, 9.318, 21.797], [5.385, 6.701, 19.496], [5.674, 2.615, 17.848], [7.206, 4.392, 23.63], [5.809, 4.97, 18.497], [3.702, 4.389, 23.631], [0.209, 8.201, 22.077], [5.454, 5.539, 23.195], [8.954, 4.058, 21.814], [7.254, 1.62, 15.794], [3.712, 9.627, 23.615], [8.959, 0.277, 23.203], [0.35, 9.256, 18.251], [5.454, 4.059, 21.819], [0.208, 4.391, 23.624], [7.209, 8.198, 22.081], [3.863, 3.995, 18.267], [0.205, 6.831, 23.549], [5.452, 6.786, 21.603], [5.352, 6.773, 15.456], [9.03, 6.698, 19.539], [5.463, 9.316, 21.8], [1.958, 6.791, 21.599], [3.772, 7.985, 19.9], [7.972, 6.823, 16.116], [7.203, 1.573, 23.587], [0.21, 9.629, 23.615], [0.208, 1.572, 23.576], [8.904, 1.187, 19.457], [3.71, 8.199, 22.079], [7.203, 6.831, 23.558], [1.676, 4.92, 15.69], [3.737, 2.722, 19.904], [0.152, 5.457, 19.791], [2.509, 2.385, 17.67], [8.95, 6.788, 21.6], [7.213, 9.628, 23.62], [9.783, 7.411, 17.764], [3.69, 0.142, 19.697], [0.268, 0.167, 19.708], [1.958, 5.539, 23.188], [7.038, 9.308, 15.945], [7.203, 2.945, 22.112], [0.316, 2.678, 19.775], [8.453, 0.046, 15.836], [8.956, 5.539, 23.19], [3.83, 7.904, 13.702], [1.981, 7.936, 18.067], [5.461, 0.277, 23.204], [1.962, 1.535, 21.624], [10.309, 4.023, 18.347], [8.958, 9.316, 21.798], [1.961, 0.277, 23.201], [7.22, 0.22, 19.671], [2.042, 1.302, 19.38], [3.745, 9.223, 18.106], [3.718, 8.906, 16.047], [8.291, 4.401, 15.293], [7.135, 3.71, 18.569], [1.947, 10.396, 17.746], [9.249, 0.017, 17.702], [4.283, 1.407, 15.459], [2.068, 3.768, 11.771], [8.647, 2.677, 18.083], [10.423, 6.39, 13.478], [3.542, 4.138, 16.207], [3.042, 2.438, 15.927], [10.442, 3.981, 16.345], [0.683, 7.971, 12.9], [6.46, 7.737, 16.385], [1.888, 2.903, 14.649], [2.603, 6.667, 15.652], [10.399, 6.341, 15.291], [5.656, 1.323, 16.486], [1.725, 9.489, 14.604], [1.774, 2.515, 12.93]]}, "structure_after_r2SCAN": {"cell_angstrom": [10.5, 10.5, 29.0], "elements": "Si O Si Si Si O O Si O O Si O O O O O Si O Si O O O O Si O Si Si O O O O Si O O O Si Si Si O O O Si Si Si Si O Si O O O O O O Si O O Si O O O O O O O O O Si O O Si O O Hf Hf O O O O Hf O Hf O O O O O O O Hf O O O O Hf Hf O O O Hf Hf O O Hf Hf O O O Hf O O O O O O O Hf Hf O Hf O O O O O O O O Hf O Hf O Hf Hf O O Hf O Hf O Hf O Hf Hf O Sr Al O O O O O Al O Al O O Al O O O Al Sr Al", "tags": "0001010000011000011101010110001101000011101101101010110000110100111010112122212111221112112122221221222122112211222122111122111212112112212211111111111111111111111", "positions_angstrom": [[4.517, 4.554, 6.36], [3.075, 4.313, 7.053], [4.161, 9.939, 6.377], [7.721, 7.404, 12.428], [8.043, 7.101, 6.443], [4.102, 0.71, 10.427], [4.951, 3.144, 5.703], [3.866, 0.668, 8.858], [1.1, 3.578, 8.72], [8.564, 9.489, 8.808], [5.426, 1.963, 6.72], [9.322, 0.023, 11.25], [8.423, 2.284, 12.495], [9.339, 2.092, 8.448], [1.422, 2.11, 6.613], [8.844, 5.83, 5.846], [1.598, 0.598, 7.193], [6.711, 8.443, 13.206], [3.428, -0.018, 11.698], [8.16, 8.144, 11.034], [9.036, 8.365, 6.504], [1.777, 5.523, 13.467], [6.899, 2.22, 7.286], [9.724, 7.345, 16.146], [2.257, 0.732, 8.672], [5.388, 6.247, 11.274], [9.191, 9.152, 10.318], [7.51, 6.721, 7.94], [4.508, 1.939, 8.074], [8.569, 0.456, 6.551], [1.941, 6.486, 11.033], [1.377, 8.013, 11.336], [5.689, 4.797, 7.467], [4.185, 5.433, 11.979], [2.621, 10.382, 6.158], [6.006, 6.187, 8.239], [9.541, 4.578, 6.562], [8.461, 1.982, 7.067], [5.041, 7.831, 11.303], [5.651, 5.856, 9.751], [0.239, 2.11, 12.41], [9.264, 9.726, 7.341], [2.555, 5.298, 12.03], [4.148, 7.5, 15.272], [1.624, 3.633, 7.167], [9.624, 0.265, 13.954], [9.444, 0.966, 12.55], [5.227, 0.574, 5.905], [6.8, 6.082, 12.073], [0.638, 4.596, 6.302], [3.955, 5.497, 19.552], [5.017, 7.252, 7.518], [0.182, 8.46, 10.292], [5.172, 8.588, 12.736], [9.304, 4.631, 8.195], [4.519, 5.859, 5.369], [5.155, 7.275, 5.892], [0.322, 10.137, 7.386], [8.943, 6.988, 13.319], [2.528, 9.18, 11.285], [6.736, 7.377, 5.508], [10.254, 8.849, 15.767], [4.384, 8.617, 5.47], [4.37, 9.854, 8.016], [9.809, 4.568, 13.172], [9.682, 3.748, 10.611], [9.622, 3.373, 12.156], [8.979, 3.137, 6.045], [4.739, 10.113, 12.571], [10.008, 3.449, 9.08], [2.52, 0.871, 12.677], [2.068, 5.025, 17.876], [4.036, 2.939, 22.084], [2.216, 6.521, 19.42], [9.279, 1.528, 21.599], [4.038, 1.567, 23.559], [2.289, 4.057, 21.782], [5.711, 7.843, 17.831], [0.537, 2.942, 22.08], [7.399, 2.772, 20.028], [5.835, 1.206, 19.479], [8.763, 5.038, 18.532], [5.785, 1.528, 21.598], [4.034, 6.827, 23.53], [5.543, 0.146, 17.699], [0.474, 8.026, 19.938], [7.55, 7.525, 19.896], [2.291, 9.314, 21.77], [5.702, 6.711, 19.473], [6.016, 2.63, 17.811], [7.537, 4.388, 23.603], [6.141, 4.975, 18.484], [4.033, 4.385, 23.605], [0.54, 8.197, 22.051], [5.785, 5.535, 23.168], [9.285, 4.054, 21.788], [7.593, 1.605, 15.776], [4.043, 9.623, 23.589], [9.29, 0.272, 23.176], [0.66, 9.262, 18.243], [5.784, 4.055, 21.792], [0.539, 4.387, 23.597], [7.539, 8.194, 22.055], [4.192, 4.005, 18.234], [0.536, 6.827, 23.522], [5.782, 6.782, 21.576], [5.564, 6.785, 15.416], [9.345, 6.703, 19.522], [5.794, 9.312, 21.773], [2.289, 6.787, 21.572], [4.097, 7.989, 19.878], [8.211, 6.753, 16.14], [7.534, 1.569, 23.56], [0.541, 9.625, 23.589], [0.539, 1.568, 23.55], [9.226, 1.186, 19.426], [4.041, 8.194, 22.052], [7.534, 6.827, 23.531], [1.951, 4.925, 15.665], [4.066, 2.732, 19.867], [0.473, 5.464, 19.782], [2.863, 2.38, 17.624], [9.281, 6.783, 21.573], [7.543, 9.624, 23.594], [10.087, 7.4, 17.738], [4.011, 0.146, 19.674], [0.583, 0.165, 19.693], [2.288, 5.535, 23.161], [7.313, 9.266, 15.922], [7.534, 2.941, 22.086], [0.649, 2.676, 19.748], [8.737, -0.018, 15.817], [9.286, 5.535, 23.163], [4.018, 7.937, 13.679], [2.297, 7.944, 18.05], [5.792, 0.273, 23.177], [2.292, 1.531, 21.597], [10.638, 4.033, 18.352], [9.289, 9.312, 21.771], [2.292, 0.273, 23.174], [7.544, 0.218, 19.633], [2.371, 1.3, 19.347], [4.054, 9.229, 18.082], [3.972, 8.933, 16.023], [8.558, 4.163, 15.376], [7.46, 3.72, 18.561], [2.245, 10.405, 17.732], [9.566, 0.019, 17.666], [4.646, 1.478, 15.398], [2.251, 3.743, 11.731], [8.972, 2.688, 18.054], [10.581, 6.34, 13.471], [3.835, 4.173, 16.165], [3.372, 2.466, 15.868], [10.749, 3.978, 16.343], [0.82, 7.915, 12.849], [6.714, 7.694, 16.345], [2.172, 2.91, 14.614], [2.802, 6.716, 15.598], [10.626, 6.308, 15.271], [5.98, 1.333, 16.457], [1.893, 9.402, 14.562], [1.968, 2.501, 12.909]]}, "run_times": ["melt and quench of 2 cells with the learned potential PET-MAD, 64 runs (163 atoms): 3,071 to 5,896 s each on 4 vCPUs (AMD EPYC, Intel Xeon).", "r²SCAN relaxation, 128 runs (163 atoms): 116 to 960 s each on 16 vCPUs (AMD EPYC, Intel Xeon).", "HSE06 single point, 4 runs (163 atoms): 497 to 855 s each on 16 vCPUs (AMD EPYC, Intel Xeon)."]}